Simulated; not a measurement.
{"formula": "TaGaAl", "space_group": "Cmcm", "property": "Bader charges", "method": {"name": "r²SCAN, with Bader's analysis of the density", "program": "our DFT code", "known_error": "In our tests on over 100 crystals, our DFT code's and VASP's mean charges of an element differed by 0.01 e in the median, and by about 0.3 e at most, in perchlorates, where our DFT code's match a calculation with all the electrons."}, "notes": ["A Bader charge is not an oxidation state: in a salt it's usually smaller, and in an alloy it also counts how the atoms share the space.", "Our own script averages the atoms' charges, and gives any maximum of the density on a bond between two like atoms of a non-metal or metalloid to those atoms.", "Electrons between the atoms, as in an electride, count as an atom's unless the density has a maximum there.", "The values leave out spin–orbit coupling."], "values": {"mean_charges_e": {"Ta": 0.26, "Ga": -0.62, "Al": 0.36}, "mean_basin_volumes_Å3": {"Ta": 18.1, "Ga": 16.4, "Al": 13.6}}, "structure": {"cell": {"a": 3.858, "b": 13.372, "c": 3.731}, "sites": [["Ta", "4c", 0, 0.0881, 0.25], ["Ga", "4c", 0, 0.4259, 0.25], ["Al", "4c", 0, 0.7499, 0.25]], "relaxed_in": "r²SCAN", "starting_structure": "a calculated one from the Alexandria database"}, "ground_state": {"method": "r²SCAN", "program": "our DFT code", "energy_above_hull_meV_per_atom": 66, "magnetic_order": "none"}, "run_times": {"this_property": ["Our DFT code, r²SCAN single point with Bader charges (6 atoms, 972 k-points): 30 s on 4 vCPUs (AMD EPYC)."]}}